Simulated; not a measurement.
{"formula": "YPd2Au", "space_group": "P4/mmm", "property": "relaxed structure and formation energy", "method": {"name": "r²SCAN", "program": "dft", "known_error": "On alloys and other crystals with few anions or none in our tests, it missed measured formation enthalpies by 0.05 eV per atom and volumes by 1.5% on average. Its competing phases and elements may have used any of our builds. Put on one zero, their energies agreed within 0.13 meV per atom in nine of ten, but about one magnetic run in fifty ended in another state."}, "notes": ["A learned potential took the relaxation's first steps, and DFT finished it. No distortion of lower symmetry was looked for, except any that an order of spins or orbitals brings, so the crystal may be unstable against one.", "The values with spin–orbit coupling rest on a further run, with no atom moved. All the others leave it out.", "The hull is built from a list of measured and predicted phases of these elements, in the same method. Most of those were relaxed by a learned potential and then loosely by DFT, which in a few left the potential's cell as it was.", "In our tests the cohesive energies of 22 transition metals missed by 0.4 eV per atom on average, and a compound carries its elements' errors in proportion.", "The states at the Fermi level are averaged over about 0.1 eV.", "The formation energy is relative to hcp Y (ferromagnetic in r²SCAN, unlike the real metal; the moments lower that metal by about 40 meV per Y atom), fcc Pd (ferromagnetic in r²SCAN, unlike the real metal; the moments lower that metal by about 10 meV per Pd atom) and fcc Au.", "Our list of phases has no other structure of this formula, so none was compared."], "structure": {"cell": {"a": 4.21, "c": 4.018}, "sites": [["Y", "1a", 0, 0, 0], ["Pd", "2e", 0, 0.5, 0.5], ["Au", "1c", 0.5, 0.5, 0]], "relaxed_in": "r²SCAN", "before_relaxation": {"source": "a calculated one from the Alexandria database", "space_group": "P4/mmm", "cell": {"a": 4.245, "c": 4.064}, "sites": [["Y", "1a", 0, 0, 0], ["Pd", "2e", 0, 0.5, 0.5], ["Au", "1c", 0.5, 0.5, 0]]}}, "values": {"formation_energy_eV_per_atom": -0.867, "energy_above_hull_meV_per_atom": 10, "cohesive_energy_eV_per_atom": 4.8, "band_gap_eV": 0.0, "states_at_fermi_level_per_eV_per_atom": 0.18, "unenhanced_sommerfeld_coefficient_mJ_per_K2_per_mol_of_atoms": 0.42, "density_g_per_cm3": 11.63, "volume_Å3_per_atom": 17.81, "magnetic_order": "none", "formation_energy_with_spin_orbit_eV_per_atom": -0.874, "band_gap_with_spin_orbit_eV": 0.0, "states_at_fermi_level_with_spin_orbit_per_eV_per_atom": 0.17, "dimensions_of_bonding": 3, "is_polar": false, "nearest_neighbours_Å": {"Pd–Au": 2.91, "Y–Pd": 2.91}, "neighbours": {"Y": "8 Pd at 2.91 Å and 4 Au at 2.98 Å [cuboctahedron]", "Pd": "4 Y at 2.91 Å, 4 Au at 2.91 Å and 4 Pd at 2.98 Å [cuboctahedron]", "Au": "8 Pd at 2.91 Å and 4 Y at 2.98 Å [cuboctahedron]"}, "lowest_mixture_of_other_formulas": [{"formula": "Y2Pd5Au", "space_group": "Pbam", "share_of_atoms": 0.8, "formation_energy_eV_per_atom": -0.907, "structure_is_from": "Alexandria"}, {"formula": "YAu3", "space_group": "Pmmn", "share_of_atoms": 0.2, "formation_energy_eV_per_atom": -0.759, "structure_is_from": "the Materials Project"}], "energy_above_that_mixture_meV_per_atom": 10}, "notes_on_the_results": {"notes": ["The relaxed crystal is itself among the listed phases, one from Alexandria.", "No lower state came from starting with parallel spins."]}, "run_times": {"relaxation_and_ground_state": ["The learned potential PET-MAD, first guess at the structure, which DFT may not use (4 atoms): 12 s on 4 vCPUs (AMD EPYC).", "r²SCAN single point, 4 runs (4 atoms): from 5 s to 8 s (both of those: 432 k-points, spin-polarised, light settings) on 4 vCPUs (AMD EPYC), summing to 25 s.", "r²SCAN relaxation (4 atoms, 500 k-points, 5 steps): 8 s on 4 vCPUs (AMD EPYC).", "r²SCAN relaxation (4 atoms, 2,816 k-points, 5 steps): 14 s on 16 vCPUs (AMD EPYC).", "r²SCAN single point with band energies (4 atoms, 588 k-points, bands at 270 k-points): 9 s on 4 vCPUs (AMD EPYC).", "r²SCAN single point with density of states (4 atoms, 2,000 k-points): 15 s on 4 vCPUs (AMD EPYC).", "r²SCAN+SOC single point with density of states (4 atoms, 2,000 k-points): 17 s on 16 vCPUs (AMD EPYC).", "Together these used 13 vCPU-minutes."]}}